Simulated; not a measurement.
{"material": "amorphous SiO₂/largely crystalline HfO₂ with an oxide layer of 50% Be and 50% Ga", "family": "dipole layers between amorphous silica and largely crystalline hafnia", "design": {"dopant": "Be", "codopant": "Ga", "share": 50}, "added_cations_1e14_per_cm2": {"Be": 3.63, "Ga": 3.63}, "method": "Learned potentials made this structure. NEP89 quenched the two films, and PET-MAD relaxed them, and then, with every mass set to 25 u, melted the middle of the stack at 5000 K, held it at 3200 K for 4.5 ps, cooled it to 1400 K in 9 ps and then to 100 K, and relaxed it. r²SCAN at 500 eV (PAW, Γ point, dipole correction) then relaxed it for up to 12 steps, towards 0.12 eV/Å. Atoms tagged 0 stayed where the potentials put them, and those tagged 2 moved as one body. The undoped stacks' and crystalline oxides' values were calculated beforehand in the DFT code, with the same PAW files. A threshold shift is the vacuum step of a blank, which is the same stack with a layer of HfO₂, less this stack's.", "check_against_measurements": "This method missed its check: for six elements, differences between mean shifts were 0.32 V off, where 0.25 was allowed and predicting no change gives 0.44. That supports a large change's direction, and not its size. The other quantities are unchecked. No measured shift was compared for Be. No measured shift was compared for Ga.", "limits": "There is no silicon channel, gate metal or fixed charge, and the layer was put at the interface by hand. The potentials have no explicit long-range electrostatics. PET-MAD's energies favour large dipoles more than r²SCAN's do, so it probably exaggerates differences between layers. The slab's free faces can set its gap. The melt's height is fixed by an assumed volume for each oxide, which the added thickness mostly repeats.", "note": "This is one small glass. Its step scatters from glass to glass by 0.6 to 1.2 V, depending on the layer, so only the mean of many is a prediction. A state's shares are as the DFT code divides it among the atoms, and another division would give other shares.", "zero_of_the_shifts": "The blank only adds HfO₂ to HfO₂, which should shift nothing, yet its vacuum step lies 0.26 ± 0.05 V from that of the stack with no layer, for an unknown cause. So the zero of these shifts is unsure by about that much, and those from the blank were mostly more negative than the measured ones.", "threshold_shift_of_all_cells_V": {"mean": 0.03, "standard_error": 0.076, "cells": 126, "mean_from_the_stack_with_no_layer": 0.293}, "r2SCAN": {"vacuum_step_hafnia_less_silica_eV": -1.975, "slab_gap_eV": 3.566, "highest_filled_state_shares": {"O": 0.93, "Si": 0.01, "Hf": 0.03, "Ga": 0.0, "Be": 0.03}, "lowest_empty_state_shares": {"O": 0.43, "Si": 0.0, "Hf": 0.51, "Ga": 0.06, "Be": 0.0}, "threshold_shift_V": 0.315, "largest_force_left_eV_per_angstrom": 0.443, "dopants": {"Be": {"effective_coordination_number": 3.55, "oxygen_bond_angstrom": 1.614, "share_of_its_oxygens_on_Si": 0.45, "share_of_its_oxygens_on_Hf": 0.55}, "Ga": {"effective_coordination_number": 3.9, "oxygen_bond_angstrom": 1.862, "share_of_its_oxygens_on_Si": 0.4, "share_of_its_oxygens_on_Hf": 0.67}}, "Si_O_Si_bridges": 41, "oxygens_on_one_Si": 14, "O_O_bonds": 0}, "structure_from_the_learned_potentials": {"cell_angstrom": [10.5, 10.5, 28.0], "elements": "O O O O O O Si O O O O Si O Si O O O O O O Si Si O O O Si O O Si Si O O Si O O O Si Si O O O Si O Si O Si O O O O O Si Si Si O O Si Si O Si O Si O Si O O O Si O O O Si O Hf Hf O O Hf O Hf Hf O O Hf O O Hf O O O O O Hf Hf Hf O O O O O O Hf O Hf O O O Hf O Hf O Hf Hf Hf O O Hf O O O O O O Hf O O O O O O O O Hf O O O Hf Hf O O Hf Hf O O O Ga O Be Be O Ga O O Ga O O O O O Ga Be Be", "tags": "011100101001001010101011100101000010110010110100011001110010010011011101122211221122222221111111222122221222111221111121211112221121122121222111111111111111111111", "positions_angstrom": [[5.513, 0.102, 5.594], [9.721, 0.678, 9.926], [1.786, 7.985, 14.02], [6.372, 7.261, 10.393], [1.048, 9.253, 6.357], [4.401, 6.578, 8.482], [4.33, 3.446, 9.746], [0.268, 1.223, 5.553], [1.836, 1.102, 13.484], [9.171, 1.807, 7.539], [7.974, 6.078, 5.424], [9.284, 4.358, 16.188], [6.774, 4.021, 6.403], [9.333, 6.546, 8.166], [7.054, 4.911, 10.998], [2.059, 8.61, 8.671], [0.228, 6.718, 12.246], [5.366, 3.629, 8.484], [9.438, 6.452, 9.809], [2.837, 3.448, 9.044], [5.167, 7.656, 9.402], [8.251, 4.642, 6.203], [4.202, 4.634, 10.858], [9.565, 4.618, 11.992], [9.4, 5.242, 14.737], [6.03, 10.327, 8.608], [4.247, 4.987, 6.44], [6.088, 0.09, 10.162], [10.263, 1.562, 8.691], [2.704, 8.994, 10.148], [8.074, 7.434, 7.612], [4.642, 2.486, 6.185], [9.298, 1.867, 5.919], [9.106, 3.44, 5.481], [10.057, 1.723, 12.396], [2.879, 0.58, 6.093], [4.726, 0.571, 10.983], [1.688, 7.424, 12.529], [4.71, 0.629, 8.067], [7.489, 8.835, 5.498], [0.928, 3.673, 13.631], [4.408, 0.924, 6.477], [1.732, 8.561, 11.366], [1.05, 2.256, 12.734], [7.22, 0.104, 7.554], [3.966, 5.154, 12.381], [5.75, 8.758, 8.371], [9.016, 5.047, 7.592], [2.831, 7.26, 6.537], [1.763, 2.726, 11.347], [3.291, 10.496, 10.366], [1.318, 0.357, 6.473], [1.547, 7.996, 7.264], [1.518, 3.566, 9.984], [2.749, 6.208, 12.387], [1.112, 5.104, 10.323], [7.268, 7.373, 6.178], [4.265, 6.544, 6.86], [5.083, 0.03, 12.427], [5.257, 3.793, 6.872], [1.049, 0.831, 8.01], [6.563, 6.279, 11.644], [5.643, 7.14, 6.218], [7.098, 10.354, 5.942], [4.662, 2.165, 10.673], [4.025, 8.11, 10.42], [0.276, 7.023, 7.546], [9.03, 0.942, 11.381], [5.327, 6.004, 12.683], [0.212, 3.009, 9.23], [8.124, 0.929, 5.281], [10.296, 5.754, 11.004], [7.392, 3.888, 13.676], [0.401, 2.046, 22.289], [0.402, 7.301, 22.287], [5.654, 3.2, 22.71], [2.612, 9.897, 16.017], [5.455, 3.393, 17.539], [9.155, 8.451, 22.712], [9.152, 9.886, 21.183], [0.526, 0.599, 18.467], [0.075, 4.706, 17.104], [2.147, 8.449, 22.713], [7.401, 7.303, 22.292], [7.401, 0.797, 20.702], [3.901, 0.797, 20.7], [2.152, 4.635, 21.19], [5.652, 8.45, 22.719], [9.152, 6.009, 22.66], [5.92, 4.623, 19.065], [9.206, 4.985, 19.197], [2.783, 2.784, 15.492], [7.546, 9.216, 13.436], [2.141, 7.973, 15.958], [7.279, 0.315, 18.466], [9.127, 10.316, 19.06], [7.405, 3.523, 20.896], [3.902, 6.048, 20.705], [0.405, 6.04, 20.707], [7.297, 9.375, 17.09], [0.403, 3.514, 20.898], [3.901, 7.299, 22.291], [5.649, 0.759, 22.657], [2.151, 9.884, 21.182], [1.087, 2.278, 17.831], [0.402, 8.764, 20.889], [2.154, 6.007, 22.662], [5.653, 4.64, 21.186], [9.122, 2.825, 15.708], [5.827, 8.099, 16.254], [6.828, 6.676, 15.508], [5.651, 9.888, 21.188], [9.155, 4.638, 21.189], [7.531, 5.965, 18.587], [5.817, 7.161, 18.253], [8.967, 7.377, 18.29], [2.086, 3.901, 17.092], [5.466, 10.181, 19.016], [2.15, 3.196, 22.718], [7.58, 7.0, 12.758], [3.902, 3.522, 20.901], [6.95, 1.868, 17.283], [2.024, 4.908, 18.985], [3.864, 6.386, 18.48], [5.591, 3.413, 15.545], [9.151, 0.756, 22.656], [3.903, 8.771, 20.902], [0.401, 0.79, 20.704], [10.395, 10.257, 16.803], [8.801, 8.68, 14.758], [7.401, 6.049, 20.708], [4.559, 1.304, 14.639], [9.286, 8.702, 16.658], [9.152, 3.198, 22.715], [5.65, 6.008, 22.66], [5.744, 9.181, 14.555], [7.402, 2.053, 22.285], [0.328, 6.239, 18.504], [7.401, 8.771, 20.901], [2.15, 0.754, 22.654], [3.901, 2.049, 22.286], [7.281, 2.344, 15.115], [2.248, 10.215, 19.017], [0.314, 7.404, 16.627], [4.046, 2.136, 17.984], [2.779, 0.888, 15.006], [2.053, 5.224, 15.559], [10.248, 4.675, 13.483], [2.303, 4.143, 14.476], [7.824, 2.007, 11.226], [3.842, 0.591, 18.83], [3.699, 4.037, 13.548], [3.982, 4.765, 17.346], [7.614, 5.726, 14.206], [7.87, 4.747, 16.922], [7.174, 0.684, 14.125], [3.982, 7.391, 16.505], [2.144, 7.358, 18.305], [8.575, 10.02, 11.978], [7.92, 3.638, 11.88], [5.372, 0.207, 13.923], [4.286, 2.902, 14.705]]}, "structure_after_r2SCAN": {"cell_angstrom": [10.5, 10.5, 28.0], "elements": "O O O O O O Si O O O O Si O Si O O O O O O Si Si O O O Si O O Si Si O O Si O O O Si Si O O O Si O Si O Si O O O O O Si Si Si O O Si Si O Si O Si O Si O O O Si O O O Si O Hf Hf O O Hf O Hf Hf O O Hf O O Hf O O O O O Hf Hf Hf O O O O O O Hf O Hf O O O Hf O Hf O Hf Hf Hf O O Hf O O O O O O Hf O O O O O O O O Hf O O O Hf Hf O O Hf Hf O O O Ga O Be Be O Ga O O Ga O O O O O Ga Be Be", "tags": "011100101001001010101011100101000010110010110100011001110010010011011101122211221122222221111111222122221222111221111121211112221121122121222111111111111111111111", "positions_angstrom": [[5.513, 0.102, 5.594], [9.775, 0.599, 9.87], [1.735, 8.232, 14.058], [6.336, 7.319, 10.399], [1.048, 9.253, 6.357], [4.401, 6.578, 8.482], [4.319, 3.532, 9.723], [0.268, 1.223, 5.553], [1.95, 1.016, 13.464], [9.171, 1.807, 7.539], [7.974, 6.078, 5.424], [9.114, 4.23, 15.999], [6.774, 4.021, 6.403], [9.333, 6.546, 8.166], [7.066, 4.932, 10.816], [2.059, 8.61, 8.671], [0.286, 6.779, 12.227], [5.366, 3.629, 8.484], [9.496, 6.464, 9.803], [2.837, 3.448, 9.044], [5.128, 7.686, 9.397], [8.251, 4.642, 6.203], [4.176, 4.803, 10.743], [9.586, 4.634, 11.916], [9.266, 5.126, 14.58], [6.03, 10.327, 8.608], [4.247, 4.987, 6.44], [6.011, 0.135, 10.164], [10.263, 1.562, 8.691], [2.666, 9.071, 10.123], [8.074, 7.434, 7.612], [4.642, 2.486, 6.185], [9.298, 1.867, 5.919], [9.106, 3.44, 5.481], [10.097, 1.45, 12.389], [2.879, 0.58, 6.093], [4.599, 0.665, 10.878], [1.679, 7.597, 12.575], [4.71, 0.629, 8.067], [7.489, 8.835, 5.498], [0.839, 3.501, 13.521], [4.408, 0.924, 6.477], [1.72, 8.711, 11.388], [1.057, 2.078, 12.674], [7.22, 0.104, 7.554], [3.94, 5.319, 12.263], [5.75, 8.758, 8.371], [9.016, 5.047, 7.592], [2.831, 7.26, 6.537], [1.74, 2.59, 11.286], [3.197, 10.601, 10.205], [1.318, 0.357, 6.473], [1.547, 7.996, 7.264], [1.514, 3.528, 9.985], [2.833, 6.467, 12.403], [1.182, 5.075, 10.384], [7.268, 7.373, 6.178], [4.265, 6.544, 6.86], [4.737, 0.136, 12.348], [5.257, 3.793, 6.872], [1.049, 0.831, 8.01], [6.601, 6.259, 11.554], [5.643, 7.14, 6.218], [7.098, 10.354, 5.942], [4.644, 2.277, 10.675], [4.003, 8.205, 10.4], [0.276, 7.023, 7.546], [9.042, 0.852, 11.292], [5.383, 5.989, 12.628], [0.186, 3.018, 9.237], [8.124, 0.929, 5.281], [10.365, 5.79, 11.003], [7.315, 3.863, 13.431], [0.228, 2.234, 21.881], [0.229, 7.488, 21.879], [5.481, 3.387, 22.303], [3.112, 10.31, 16.227], [5.302, 3.6, 17.187], [8.982, 8.638, 22.304], [8.979, 10.073, 20.775], [0.41, 0.711, 18.116], [-0.098, 4.634, 16.886], [1.973, 8.636, 22.305], [7.228, 7.49, 21.884], [7.228, 0.984, 20.295], [3.728, 0.984, 20.292], [1.978, 4.822, 20.782], [5.479, 8.638, 22.312], [8.979, 6.196, 22.253], [5.75, 4.823, 18.699], [8.995, 5.152, 18.813], [2.892, 2.885, 15.247], [7.559, 9.132, 13.238], [1.905, 8.51, 16.03], [7.066, 0.455, 18.084], [8.994, 10.441, 18.488], [7.232, 3.71, 20.488], [3.728, 6.235, 20.297], [0.232, 6.227, 20.3], [7.151, 9.517, 16.728], [0.23, 3.701, 20.49], [3.728, 7.486, 21.884], [5.476, 0.946, 22.249], [1.977, 10.071, 20.774], [0.983, 2.291, 17.344], [0.228, 8.951, 20.481], [1.981, 6.194, 22.254], [5.48, 4.827, 20.778], [8.877, 2.698, 15.548], [5.638, 8.24, 15.985], [6.798, 6.801, 15.426], [5.478, 10.075, 20.78], [8.982, 4.825, 20.781], [7.328, 6.131, 18.171], [5.62, 7.359, 17.964], [8.788, 7.533, 18.017], [1.991, 3.981, 16.788], [5.276, 10.315, 18.609], [1.976, 3.383, 22.31], [7.622, 6.934, 12.688], [3.729, 3.709, 20.493], [6.655, 1.969, 16.937], [1.883, 5.106, 18.601], [3.669, 6.58, 18.11], [5.542, 3.77, 15.223], [8.977, 0.944, 22.248], [3.729, 8.958, 20.495], [0.228, 0.977, 20.296], [10.818, 9.994, 16.526], [8.855, 8.83, 14.569], [7.227, 6.236, 20.3], [4.86, 1.533, 14.467], [9.203, 8.829, 16.483], [8.979, 3.386, 22.308], [5.477, 6.196, 22.252], [5.721, 9.204, 14.24], [7.229, 2.24, 21.877], [0.138, 6.309, 18.111], [7.228, 8.958, 20.493], [1.977, 0.941, 22.246], [3.727, 2.236, 21.878], [7.021, 2.323, 14.787], [2.08, 10.346, 18.694], [0.112, 7.412, 16.317], [3.874, 2.373, 17.714], [3.057, 1.055, 14.88], [1.81, 5.131, 15.257], [10.18, 4.542, 13.414], [2.212, 4.084, 14.219], [7.933, 2.005, 11.086], [3.653, 0.654, 18.202], [3.594, 4.124, 13.301], [3.844, 4.975, 16.986], [7.465, 5.664, 14.151], [7.687, 4.724, 16.66], [7.147, 0.662, 13.759], [3.742, 7.635, 16.222], [1.929, 7.588, 17.991], [8.492, 9.908, 11.733], [7.958, 3.658, 11.672], [5.475, 0.287, 13.653], [4.305, 3.178, 14.427]]}, "run_times": ["melt and quench of 2 cells with the learned potential PET-MAD, 64 runs (162 atoms): 2,162 to 5,181 s each on 4 vCPUs (AMD EPYC, Intel Xeon).", "r²SCAN relaxation, 127 runs (162 atoms): 99 to 544 s each on 16 vCPUs (AMD EPYC, Intel Xeon).", "HSE06 single point, 4 runs (162 atoms): 390 to 727 s each on 16 vCPUs (AMD EPYC, Intel Xeon)."]}